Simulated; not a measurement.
{"formula": "Cu2HgGeTe2Se2", "space_group": "C2", "property": "doping limits", "method": {"name": "r²SCAN+rVV10 supercells of the charged native defects, at one k-point, corrected for their size, and set against HSE06's band edges", "program": "VASP 6.6.1, with our DFT code for the band edges and the permittivity, and pydefect 0.10.1 for the correction", "known_error": "Where two crystals' limits differed by 0.75 eV or more, the one with the lower value had reached the higher measured carrier density in 26 of 26 p-type pairs, mostly against three oxides, and 36 of 47 n-type ones, and in wide gaps the limits can be too hopeful by 0.7 eV or more."}, "notes": ["A limit is the Fermi level at which the first of these native defects costs nothing, and says nothing of whether a dopant dissolves or is shallow.", "The remaining notes are on the crystal's structure and ground state.", "r²SCAN+rVV10 puts Cu's and Ag's filled d levels too high, so such a compound's gap is typically 0.6 to 1.1 eV too narrow, and can close."], "structure": {"cell": {"a": 12.838, "b": 5.965, "c": 5.95, "beta": 116.75}, "sites": [["Cu", "4c", 0.2498, 0, 0.2773], ["Hg", "2a", 0, 0.5035, 0], ["Ge", "2b", 0, 0.0315, 0.5], ["Te", "4c", 0.1416, 0.7773, 0.8699], ["Se", "4c", 0.134, 0.2424, 0.3976]], "relaxed_in": "r²SCAN+rVV10", "starting_structure": "a calculated one from the Open Quantum Materials Database"}, "values": {"host_band_gap_eV": 0.42, "p_type_limit_above_valence_band_eV": -0.14, "n_type_limit_below_conduction_band_eV": 0.01, "growth_for_these_limits": "the best for each doping"}, "ground_state": {"method": "r²SCAN+rVV10", "program": "our DFT code", "energy_above_hull_meV_per_atom": 20, "magnetic_order": "none"}, "notes_on_the_results": {"notes": ["The limits are from vacancies of Cu, Hg, Ge, Te and Se; interstitial Cu, Hg, Ge, Te and Se; the antisites Se on Cu, Se on Hg, Se on Ge, Te on Cu, Te on Hg, Te on Ge, Cu on Se, Cu on Te, Hg on Se, Hg on Te, Hg on Cu, Ge on Cu, Ge on Hg, Cu on Hg, Cu on Ge, Hg on Ge, Ge on Se and Ge on Te. Net charges are in brackets, with any spin. With its electrons paired, each is taken at its usual charges, or, if it has none, at growing charges of both signs, up to one that is too great for it, and beyond 4 only as far as its ions' full charges lead. Unpaired electrons are tried where one of those states has a level for them. A listed state needn't be the defect's stable one anywhere in the gap, and at a high charge may include carriers that the host traps beside it. The supercell has 48 atoms, and its images lie 11.1 Å apart. There, at one mean-value k-point, away from Γ, VASP relaxed 100 defect structures with PBEsol, and then, with r²SCAN+rVV10, each defect's best at each charge that it held. A relaxation stops, often at its first step in the second functional, once it is predicted to gain under 4 meV more in the first or 8 meV in the second, and that gain is counted. One that runs out of steps may have up to 50 meV left. The size correction (after Kumagai and Oba) uses a static permittivity of 16.2 to 19.0 by axis, from our DFT code's perturbation theory with r²SCAN. That functional gives this crystal next to no gap, so the permittivity is a rough one, from a coarse k-mesh that avoids the points of high symmetry.", "Aligned by the mean electrostatic potential, HSE06's valence-band top lies 0.41 eV below r²SCAN+rVV10's, and its conduction-band bottom 0.01 eV above r²SCAN+rVV10's, whose gap is 0.01 eV with the supercell's settings. Since its bands meet or nearly do, r²SCAN+rVV10's edges needn't be the same states as HSE06's, so whatever rests on them is rough. Spin–orbit coupling is left out, and may narrow that gap by up to a few tenths of an eV. The chemical potentials are bounded by the crystal's competing phases, calculated in our DFT code with r²SCAN+rVV10 at 0 K. Any lower form of its own formula is ignored. These energies put the crystal 20 meV per atom above its competing phases of other formulas, which is within the functional's error, so it is taken as level with them, which narrows the chemical potentials' range or fixes them.", "p-type limit: −0.14 eV, counted from the valence-band top into the gap, and so inside the band. Only with the Fermi level there would Hg on Cu (+) cost nothing. By HSE06's edges that is too near the edge to tell whether p-type doping is hindered. This is with chemical potentials, counted from the elements at 0 K, of −0.13 eV for Cu, −0.18 eV for Hg, 0.00 eV for Ge, −0.14 eV for Te and −0.51 eV for Se, in equilibrium with elemental Ge, solid GeTe from Alexandria, solid HgTe from the Materials Project, solid Cu₅Ge₂Se₇ (structure by analogy) and solid Cu₃GeTe₄ (structure by analogy). The limit depends on how stable solid GeTe and solid Cu₃GeTe₄ really are, for which only a predicted structure was used.", "In that growth, with the Fermi level at the valence-band top, the formation energies, in the order in which the donors would pin it, are 0.14 eV for Hg on Cu (+), 0.51 eV for Ge on Hg (2+), 0.94 eV for Ge on Cu (3+), 0.90 eV for Ge on Cu (2+, spin 1/2), 0.60 eV for Ge on Hg (+, spin 1/2), 1.40 eV for Hg on Se (2+), 0.77 eV for interstitial Cu (+), 1.62 eV for interstitial Ge (2+), 1.70 eV for Hg on Te (2+), 0.89 eV for Ge on Cu (+), 2.77 eV for Te on Cu (3+), 2.09 eV for interstitial Hg (2+), 2.32 eV for Te on Ge (2+), 2.46 eV for Te on Cu (2+, spin 1/2), 2.49 eV for Te on Hg (2+), 1.28 eV for Hg on Se (+, spin 1/2), 1.36 eV for Hg on Te (+, spin 1/2), 1.60 eV for interstitial Hg (+, spin 1/2), 1.68 eV for Te on Cu (+), 1.96 eV for Se on Cu (+), 1.96 eV for Te on Ge (+, spin 1/2), 2.00 eV for Te on Hg (+, spin 1/2), 2.31 eV for Cu on Se (+), 2.47 eV for Se on Ge (+, spin 1/2) and 2.57 eV for Cu on Te (+). Where a defect costs more at a greater charge, by these energies it never takes that charge with the Fermi level in the gap. Hg on Cu (+) has 2 Se at 2.66 Å and 2 Te at 2.80 Å, where Cu had 2 Se at 2.40 Å and 2 Te at 2.56 Å.", "n-type limit: 0.01 eV, counted from the conduction-band bottom into the gap. With the Fermi level there, the Cu vacancy (−) and Cu on Hg (−) cost nothing. By HSE06's edges that is too near the edge to tell whether n-type doping is hindered. This is in the same growth. The limit depends on how stable solid GeTe and solid Cu₃GeTe₄ really are, for which only a predicted structure was used.", "In that growth, with the Fermi level at the conduction-band bottom, the formation energies, in the order in which the acceptors would pin it, are −0.01 eV for the Cu vacancy (−), 0.00 eV for Cu on Hg (−), 0.51 eV for the Hg vacancy (2−), 1.47 eV for Cu on Ge (3−), 1.02 eV for Hg on Ge (2−), 1.35 eV for the Te vacancy (2−), 2.75 eV for the Ge vacancy (4−), 1.40 eV for Cu on Ge (2−, spin 1/2), 1.45 eV for the Se vacancy (2−), 2.18 eV for Cu on Te (3−), 1.51 eV for Ge on Te (2−), 1.65 eV for Ge on Se (2−), 3.35 eV for Hg on Te (4−), 2.58 eV for the Ge vacancy (3−, spin 1/2), 2.81 eV for Cu on Se (3−), 1.93 eV for Hg on Te (2−), 2.12 eV for Hg on Se (2−), 1.14 eV for Ge on Te (−, spin 1/2), 1.22 eV for Ge on Se (−, spin 1/2), 1.55 eV for the Se vacancy (−, spin 1/2), 1.62 eV for Hg on Se (−, spin 1/2), 1.63 eV for the Te vacancy (−, spin 1/2), 3.47 eV for interstitial Se (2−), 3.85 eV for interstitial Te (2−), 2.02 eV for Cu on Se (−) and 3.37 eV for interstitial Te (−, spin 1/2). Where a defect costs more at a greater charge, by these energies it never takes that charge with the Fermi level in the gap. Around the Cu vacancy (−), its 2 nearest Se (at first 2.40 Å away) move about 0.1 Å inwards, and its 2 nearest Te (at first 2.56 Å away) move about 0.2 Å inwards.", "The Se vacancy (2+), the Se vacancy (+), the Te vacancy (2+), the Te vacancy (+), interstitial Ge (4+), interstitial Ge (3+), Se on Cu (3+), Se on Cu (2+), Se on Hg (4+), Se on Hg (2+), Se on Hg (+), Se on Hg (3+), Se on Ge (2+), Te on Hg (4+), Te on Hg (3+), Cu on Se (3+), Cu on Se (2+), Cu on Te (3+), Cu on Te (2+), Hg on Se (4+), Hg on Se (3+), Hg on Te (4+), Hg on Te (3+) and Cu on Te (−) are left out, since each doesn't hold that charge here, and takes electrons from the valence band or from distant atoms. Hg on Se (4−), Hg on Se (3−) and Hg on Te (3−) are left out, since each doesn't hold that charge here, and gives electrons to the conduction band or to distant atoms. Whether a defect holds a charge was tested only in PBEsol or r²SCAN, so a state that is left out might be held with the Fermi level between r²SCAN's band edge and HSE06's. The p-type limit lies beyond r²SCAN's own band edge, so such a state could pin the Fermi level sooner. A hole or an electron in a wide orbital that is made of a band's own states is taken to move with that band's edge from r²SCAN to HSE06. The formation energies above include that change, which is 0.82 eV for interstitial Hg (2+), 0.41 eV for Se on Ge (+, spin 1/2), 0.82 eV for Te on Cu (3+), 0.82 eV for Te on Cu (2+, spin 1/2), 0.82 eV for Te on Hg (2+), 0.41 eV for Te on Hg (+, spin 1/2), 0.82 eV for Te on Ge (2+), 0.41 eV for Te on Ge (+, spin 1/2), 0.82 eV for Cu on Se (+), 0.82 eV for Cu on Te (+), 0.82 eV for Hg on Se (2+), 0.41 eV for Hg on Se (+, spin 1/2), 0.82 eV for Hg on Te (2+), 0.41 eV for Hg on Te (+, spin 1/2), 0.41 eV for the Se vacancy (−, spin 1/2), 0.41 eV for the Te vacancy (−, spin 1/2), 0.41 eV for the Ge vacancy (3−, spin 1/2) and 0.41 eV for Cu on Ge (2−, spin 1/2)."]}, "run_times": {"this_property": ["Our DFT code, r²SCAN single point (8 atoms, 48 k-points): 11 s on 4 vCPUs (AMD EPYC).", "Our DFT code, r²SCAN single point (8 atoms, 432 k-points): 17 s on 16 vCPUs (AMD EPYC).", "Our DFT code, r²SCAN single point with band energies (8 atoms, 216 k-points, bands at 282 k-points): 35 s on 16 vCPUs (AMD EPYC).", "Our DFT code, r²SCAN single point with band energies, 3 runs (8 atoms): from 13 s (5×5×5 k-mesh, bands at 4 k-points) to 29 s (216 k-points, bands at 15 k-points) on 4 vCPUs (AMD EPYC), summing to 69 s.", "Our DFT code, HSE06 single point with band energies, 2 runs (8 atoms, 75 k-points): 2.3 min (bands at 2 k-points) and 2.4 min (bands at 5 k-points) on 16 vCPUs (AMD EPYC).", "Our DFT code, HSE06 single point (8 atoms, 75 k-points): 1.8 min on 16 vCPUs (AMD EPYC).", "Our DFT code, r²SCAN DFPT permittivity and Born charges with their ground state (8 atoms, 42 k-points): 3.1 min on 16 vCPUs (AMD EPYC).", "Our DFT code, r²SCAN DFPT Γ-point phonons with their ground state (8 atoms, 42 k-points): 14 min on 16 vCPUs (AMD EPYC).", "pydefect, finite-size charge corrections, 152 runs: 2 to 7 s each on 4 vCPUs, summing to 8.1 min.", "Its runs, timed or not, include those on the perfect crystal, and any on an element, but not those behind its hull of competing phases."]}}